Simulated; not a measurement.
{"step": "CH3CH(CH3)OH* → CH3C(CH3)OH* + H*", "covered_by": "Me-amd*, 4 in the cell, or 2.5 a nm²", "abbreviations": {"Me-amd": "N,N'-dimethylacetamidinate, C4H9N2"}, "face": "Ir(111)", "about": "Part of a network of reactions for the thermal atomic layer deposition of Ir on itself. The slab was cut from the crystal at rev-vdW-DF2's lattice (a = 3.859 Å), and is 11.1 Å thick, with its lowest 67% of atoms held. In rev-vdW-DF2's tests of this slab with Cl, CO and an adatom, a finer k-mesh than the energies' moved an energy of adsorption by up to 0.02 eV (1.0%), a wider cell (where the site was the same) by 0.05 eV (2.3%), and more held layers by 0.06 eV (2.9%), where the percentages are of those energies' mean size.", "method": "Plane-wave PAW DFT in our DFT code. rev-vdW-DF2 made the structures and vibrations, from starts that learned potentials proposed, and r²SCAN+rVV10, optB88-vdW and RPBE are single points on those structures. optB88-vdW is close kin to rev-vdW-DF2, so their agreement shows little. RPBE has no dispersion, so it binds large fragments too weakly, to the slab and to each other. A star marks what is adsorbed. Energies are electronic, with no zero-point energy unless they say so. PET-MAD ran with D3 dispersion. The slab is Ir150, with its lowest 100 atoms held, in a cell of 1.61 nm² by 30 Å, with a dipole correction. Its k-mesh is 2×2 shifted for structures and 3×3 shifted for energies, which are extrapolated from a Gaussian smearing of 0.2 eV. Each energy had a search for lower electronic states. rev-vdW-DF2's also tested for a magnet, and the other methods have spin only where it found one. In a bond or a structure the slab's atoms are marked (s) and the layer's (l), and z is from the slab's highest atom under the layer alone. Atoms count as bonded within 1.22 times the sum of their covalent radii plus 0.1 Å, and hollows of different stacking aren't told apart. Wavenumbers are with the slab held still, so by the reduced mass the stretch of a bond to one of its atoms is too low, by up to about half where that atom is much the lighter. The layer is held still too, so the stretch of a heavy atom's bond to one of its light atoms can be several times too low. The layer's copies are spectators, and whatever the equation names is added to them. Every structure has that same count, which stay whole on the slab but are arranged anew, and its energy is taken against the layer alone, as its own search arranged it, which needn't be the lowest way. What is added can squeeze the spectators into the rest of a small cell, which can cost more than on a wide face at this coverage. Only a metal atom that is added, bare or in a complex, may bond to spectators, and not if one of its ligands is their like. Any other bond to one counts as another species, and so as another step. Whether such a layer would form, or last at a process's temperature, isn't tested here. Each reactant and product is at its lowest found, in a cell of its own with the whole layer.", "the_layer_alone_in_rev-vdW-DF2": {"copies_by_their_bonds": {"N to 1 Ir (×2)": 4}}, "search": "The learned potential PET-MAD began 18 scans and 40 guesses with the bonds half made, tried tops in 112 further arrangements of the spectators, and refined the lowest. DFT tried 3 of its lowest paths, and a lower one may exist. Moves between sites, of the spectators too, are taken to be faster than the step.", "known_errors": ["Against 15 barriers of small molecules on Ru, Rh, Ir and NiAl, derived from measurements (three are those of functionals that match molecular beams, one of them RPBE), the mean absolute error was 0.41 eV (46% of the mean size) in rev-vdW-DF2, 0.50 (55%) in r²SCAN+rVV10, 0.35 (39%) in optB88-vdW and 0.16 (18%) in RPBE. On average rev-vdW-DF2 put the 7 from the gas 0.56 eV (77%) too low, the 5 splittings on the surface 0.29 eV (31%) too low and the 3 recombinations 0.28 eV (22%) too high. In rev-vdW-DF2, 29 differences between them of over 0.2 eV (0.87 on average) were 58% off, and 86% had the right sign. So rev-vdW-DF2 missed our pass mark (0.2 eV and 25%, with differences under 50% off and 85% right in sign). RPBE met it. Trends between faces are barely tested. No measured case had a halogen, a precursor or a large ligand, or was on Mo or a silicide.", "That check is of clean faces. Among spectators only two values were checked, water's binding among O on Ru and CO's barrier to burning among O on Rh (with 0.44 of a layer, against the measured 0.5), and the mean absolute error was 0.18 eV (20% of the mean size) in rev-vdW-DF2, 0.33 (37%) in r²SCAN+rVV10, 0.18 (21%) in optB88-vdW and 0.27 (30%) in RPBE. These are too few for a pass.", "A lower arrangement may exist. A fragment that is no step's reactant has seldom had such a start.", "Of 161 random states and tops on covered faces, a search twice as long from another seed found one lower by over 0.1 eV for 29 (18%), by 1.12 eV at most, and only a higher one for 25. It found one for 1 of the 2 that had none.", "In 14 random cases with no spin in the narrower cells, VASP's r²SCAN+rVV10 gave the saddles' heights over their two ends within 0.008 eV of this program's on average (1.0% of their mean size), and 0.04 eV at worst."], "outcome": "The top is a saddle that was converged on DFT's forces, with a negative curvature along its mode. DFT relaxations from its two sides gave the structures before and after it. Those could stop at 0.05 eV/Å, so either may be a shelf and no true minimum.", "top_above_the_reactants_eV": {"covered": {"rev-vdW-DF2": 0.99, "r²SCAN+rVV10": 0.9, "optB88-vdW": 1.1, "RPBE": 1.59, "range": "0.69 eV, 60% of their mean size (0.20 eV without RPBE)"}, "clean": {"rev-vdW-DF2": 0.8, "r²SCAN+rVV10": 0.85, "optB88-vdW": 0.86, "RPBE": 0.94}}, "top_above_the_free_molecule_eV": {"covered": {"rev-vdW-DF2": 0.23, "r²SCAN+rVV10": 0.03, "optB88-vdW": 0.17, "RPBE": 1.93, "range": "1.90 eV, 322% of their mean size (0.20 eV without RPBE)", "signs": "too near zero to tell"}, "clean": {"rev-vdW-DF2": -0.06, "r²SCAN+rVV10": -0.24, "optB88-vdW": -0.05, "RPBE": 0.97}}, "rise_of_the_top_from_the_clean_face_eV": {"rev-vdW-DF2": 0.29, "r²SCAN+rVV10": 0.27, "optB88-vdW": 0.22, "RPBE": 0.96, "range": "0.74 eV, 170% of their mean size (0.07 eV without RPBE)", "signs": "agree"}, "rates": {"about": "By transition-state theory, at kT/h over the highest in free energy of the top and the two sides, with no tunnelling, diffusion or count of equivalent paths. Where two fragments meet, a constant is per site, and is to be multiplied by both coverages. The adsorbate's atoms vibrate harmonically on a rigid slab, with imaginary modes and those under 50 cm⁻¹ raised to that, which understates the entropy of what is loosely bound. They leave out the layer's own vibrations and the entropy of its arrangements. The products apart have no energy here, so no rise to them is counted.", "°C": [200, 300, 400], "forward": {"rev-vdW-DF2_zero_point_change_to_the_top_eV": -0.16, "rev-vdW-DF2_prefactor_over_the_top_at_300_°C_per_s": "7.2e+11", "log10_rate_constant_per_s": {"rev-vdW-DF2": [2.9, 4.5, 5.6], "r²SCAN+rVV10": [3.9, 5.3, 6.3], "optB88-vdW": [1.7, 3.5, 4.8], "RPBE": [-3.5, -0.8, 1.2], "range": [7.4, 6.1, 5.1], "range_without_RPBE": [2.2, 1.8, 1.5]}}, "from_the_gas": {"about": "Of an ideal gas that is trapped at every collision, and then either leaves or takes this step, on 15 sites a nm². It assumes a free way to where the path begins, which may be a ready hole in the layer, so the real chance may be orders of magnitude lower.", "collisions_per_site_and_s_at_10_Pa": [10000.0, 9500.0, 8700.0], "log10_chance_per_collision_if_the_way_in_is_free": {"rev-vdW-DF2": [-5.9, -5.6, -5.3], "r²SCAN+rVV10": [-3.8, -3.8, -3.8], "optB88-vdW": [-5.2, -5.0, -4.8], "RPBE": [-24.0, -20.5, -18.0], "range": [20.2, 16.7, 14.2], "range_without_RPBE": [2.1, 1.8, 1.5]}}}, "in_rev-vdW-DF2": {"apart": {"CH3CH(CH3)OH*": "no bond to the slab", "H*": "H to 1 Ir"}, "along_the_path": {"before": {"eV_against_the_top_on_the_structures_mesh": -1.05, "parting_C5–H6_Å": 1.11, "bonded": "no bond to the slab"}, "top": {"eV_against_the_top_on_the_structures_mesh": 0.0, "parting_C5–H6_Å": 1.61, "bonded": "H to 1 Ir"}, "after": {"eV_against_the_top_on_the_structures_mesh": -0.71, "parting_C5–H6_Å": 2.53, "bonded": "C to 1 Ir; H to 3 Ir"}}, "at_the_top": {"bonds_to_the_slab_Å": {"H6–Ir(s)": [1.63]}, "own_bonds_Å": {"C1–C5": 1.52, "C5–C7": 1.51, "C5–O11": 1.39}, "bader_charge_e": -0.01, "bader_charges_e": {"C1": 0.02, "C5": 0.48, "C7": 0.01, "O11": -1.09}, "work_function_eV": {"the_layer_alone": 3.1, "with_it": 3.1}, "wavenumbers_cm-1": "808i 88 94 101 160 180 254 285 314 365 413 446 460 507 791 917 963 979 1050 1104 1190 1284 1335 1346 1403 1415 1423 1439 2025 2871 2914 2963 2990 2999 3031 3210", "to_the_nearest_spectators_Å": ["H12–H(l) 2.11", "H10–H(l) 2.17", "O11–H(l) 2.44"], "structure_Å": "C1 0.00 0.00 3.39; H2 0.52 0.88 2.97; H3 -1.08 0.19 3.40; H4 0.35 -0.16 4.42; C5 0.32 -1.25 2.58; H6 -0.42 -0.43 1.41; C7 -0.54 -2.42 3.00; H8 -0.27 -3.34 2.47; H9 -0.41 -2.58 4.09; H10 -1.60 -2.20 2.80; O11 1.69 -1.47 2.75; H12 1.99 -2.10 2.04; Ir(s) 0.10 -1.21 0.07; H(l) 2.04 -4.21 2.19; H(l) -2.48 -4.16 3.08; H(l) 3.97 -0.65 3.05"}}, "notes": ["CH3CH(CH3)OH* is bound differently on the clean face (O to 1 Ir), so the two faces' values are of unlike states.", "Some of the clean face's values are from a cell of another width.", "In RPBE the reactant lies above the free molecule at this structure, so barriers and rates from that state mean little there."], "doubts": ["The barrier to getting through the layer from the gas has no estimate here, and may be what limits this step."], "run_times": ["a search for a fragment's layers with the learned potential PET-MAD (270 atoms): 10,262 s on 16 vCPUs (AMD EPYC).", "anneals by molecular dynamics, and relaxations with a learned potential, and not DFT (210 atoms): 48 s on one shared H100.", "relaxations with a learned potential, and not DFT (210 atoms): 1 s on one shared H100.", "rev-vdW-DF2 relaxation of a slab in our DFT code, 4 runs (210 atoms): 426 to 557 s each on 16 vCPUs (AMD EPYC).", "rev-vdW-DF2 single point on a slab in our DFT code, with a search for lower electronic states, 2 runs (210 to 222 atoms): 1,086 to 1,202 s each on 32 vCPUs (Intel Xeon).", "a search for a fragment's poses with the learned potential PET-MAD (162 atoms): 1,286 s on 16 vCPUs (Intel Xeon).", "a search for a step's saddles with the learned potential PET-MAD, 2 runs (162 to 222 atoms): 2,009 to 5,889 s each on 16 vCPUs (Intel Xeon).", "a search for a fragment's poses among spectators with the learned potential PET-MAD (222 atoms): 2,295 s on 16 vCPUs (Intel Xeon).", "rev-vdW-DF2 search for a saddle and its ends in our DFT code, with the learned potential PET-MAD choosing the steps (222 atoms): 4,099 s on 16 vCPUs (Intel Xeon).", "r²SCAN+rVV10 single point on a slab in our DFT code, with a search for lower electronic states, 2 runs (210 to 222 atoms): 506 to 612 s each on 32 vCPUs (AMD EPYC, Intel Xeon).", "optB88-vdW single point on a slab in our DFT code, with a search for lower electronic states, 2 runs (210 to 222 atoms): 194 to 221 s each on 32 vCPUs (AMD EPYC, Intel Xeon).", "RPBE single point on a slab in our DFT code, with a search for lower electronic states, 2 runs (210 to 222 atoms): 143 to 217 s each on 32 vCPUs (Intel Xeon).", "rev-vdW-DF2 single point on a slab in our DFT code, with a search for lower electronic states (210 atoms): 254 s on 16 vCPUs (Intel Xeon).", "rev-vdW-DF2 force constants of an adsorbate by finite differences in our DFT code, 2 runs (222 atoms): 2,774 to 8,580 s each on 16 vCPUs (Intel Xeon)."]}